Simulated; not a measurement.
{"formula": "In2Ge2O7", "space_group": "Fd-3m", "property": "point defect", "of": {"defect": "Ge on In's site"}, "method": {"name": "HSE06 supercell at one k-point, with the atoms held where r²SCAN left them after a search in PBEsol, and corrected for its size", "program": "VASP 6.6.1, with our DFT code for the band gap and the permittivities, and pydefect 0.10.1 for the correction", "known_error": "This sort of defect wasn't checked systematically, but donors' levels deeper than 0.1 eV were 0.3 eV from measured ones on average, and anion vacancies' 0.5 eV."}, "notes": ["Charges from +1 to −1 were calculated, in a supercell of 88 atoms whose images lie 9.7 Å apart. There, at one mean-value k-point, away from Γ, VASP relaxed twelve defect structures with PBEsol, and then, with r²SCAN, the best at each charge that the defect held. A relaxation stops, often at its first step in the second functional, once it is predicted to gain under 4 meV more in the first or 8 meV in the second, and that gain is counted. One that runs out of steps may have up to 50 meV left. The size correction (after Kumagai and Oba) uses a static permittivity of 19.8.", "Only the nearest neighbours are listed, so longer bonds may be left out.", "The remaining notes are on the crystal's structure and ground state.", "The gap of an oxide of Zn, Cd, In or tetravalent Sn in r²SCAN is often half the real one."], "caution": "Some of these results are doubtful; see the notes after them.", "structure": {"origin_choice": 2, "cell": {"a": 9.738}, "sites": [["In", "16c", 0, 0, 0], ["Ge", "16d", 0.5, 0.5, 0.5], ["O", "8a", 0.125, 0.125, 0.125], ["O", "48f", 0.4214, 0.125, 0.125]], "relaxed_in": "r²SCAN", "starting_structure": "a calculated one from the Materials Project"}, "values": {"host_band_gap_eV": 3.09, "stable_charges": null, "transition_levels": [{"charges": "+1/-1", "above_valence_band_eV": null, "below_conduction_band_eV": null}]}, "ground_state": {"method": "r²SCAN", "program": "our DFT code", "energy_above_hull_meV_per_atom": 0, "magnetic_order": "none"}, "notes_on_the_results": {"notes": ["VASP then ran HSE06 on four of the defect's structures and on the perfect cell, with the atoms held. Those are the states that were stable in r²SCAN or might become so, and the hybrid hasn't tested any other charge. The valence-band top is the perfect cell's highest level, moved by r²SCAN's step from its k-point to the true top, and the gap of 3.1 eV is HSE06's by our DFT code.", "As the Fermi level rises through the gap, the defect's charge seems to go from +1 to −1. (+1/−1) isn't settled: at a charge of 0, the study in r²SCAN, with self-interaction taken out, traps its electron, and the hybrid binds it less than that study does, and by under 0.6 eV if at all, on a structure from that study. Whatever that state's energy, the charges +1 and −1 cross 2.99 eV above the valence-band top and 0.10 eV below the conduction-band bottom, so the donor level is at least that deep. The charge of −1 may not be stable at all, since the state at a charge of 0 may lie lower.", "Counting from the valence-band top, the study from r²SCAN's energies, in the same gap, has (+1/0) at 2.66 eV. That study's energy at a charge of 0 isn't plain r²SCAN's, whose self-interaction tends to spread a carrier. The trapped electron's energy is taken from its orbital, as calculated in the same structure without that carrier. Not all of that study's levels are settled.", "At a charge of +1, it has 5 O at 1.86 to 1.92 Å, where In had 8 O at 2.11 to 2.40 Å (of which 3 O are now 2.93 to 3.22 Å away), and lies 0.7 Å off the site. At a charge of −1, it has 8 O at 2.19 to 2.54 Å, where In had 8 O at 2.11 to 2.40 Å.", "With self-interaction taken out, the study in r²SCAN traps an electron 0.43 eV from the conduction-band bottom, at a charge of 0. Methods can differ by half an eV or more on such a carrier, even on one structure.", "These further numbers aren't settled. A state at a charge of 0 isn't counted, since a carrier is bound less than in r²SCAN with its self-interaction taken out. If it is counted, then by HSE06's own states, at +1, 0 and −1, (+1/0) lies 0.09 eV inside the conduction band.", "No starting structure put a second electron into the first one's distortion, so a state with two may lie lower than any here, which would deepen its level or add one.", "HSE06 often makes so wide a gap too narrow, by a few tenths of an eV or, in the widest, by over 2 eV, so levels may lie further from one edge or both than is given, and one just inside the true gap may be missed."]}, "run_times": {"this_property": ["Our DFT code, r²SCAN single point (22 atoms, 4×4×4 k-mesh): 5 s on 4 vCPUs (AMD EPYC 9R45).", "Our DFT code, HSE06 single point with band energies (22 atoms, 4×4×4 k-mesh, bands at 1 k-point): 37 s on 16 vCPUs (AMD EPYC).", "Our DFT code, r²SCAN single point with band energies (22 atoms, 5×5×5 k-mesh, bands at 4 k-points): 7 s on 4 vCPUs (AMD EPYC 9R45).", "Our DFT code, r²SCAN DFPT Γ-point phonons, permittivity and Born charges with their ground state (22 atoms, 4×4×4 k-mesh, further k-points of its own for the field's response): 2.2 min on 4 vCPUs (Intel Xeon).", "pydefect, finite-size charge corrections, 22 runs: 2 to 5 s each on 4 vCPUs (AMD EPYC), summing to 67 s.", "Its runs, timed or not, include those on the perfect crystal, and the semilocal search for the defect's structures."]}}